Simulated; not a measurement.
{"formula": "ScCu3Al2", "space_group": "P6_3/mmc", "property": "plasma frequency and Fermi velocity", "method": {"name": "r²SCAN", "program": "The DFT code and BoltzTraP2 26.3.1", "known_error": "In our tests on 28 metals, its plasma frequencies missed the measured ones by 13% in the median and were mostly too high, most of all in the magnets Fe and FeSn, at 1.7 and 2.6 times the measured."}, "notes": ["BoltzTraP2 interpolated the bands from 120 irreducible k-points. The sums over the Fermi surface are at 300 K, without spin–orbit coupling. The plasma frequency is Drude's, unscreened. All electrons are taken to have one mean free path λ, which isn't calculated. Correlations that make electrons heavier are left out."], "values": {"plasma_frequency_eV": 4.73, "rms_fermi_velocity_1e5_m_per_s": 6.89, "resistivity_times_mean_free_path_1e-16_ohm_m2": 15.4, "lowest_plasma_frequency_eV": 2.75, "highest_plasma_frequency_eV": 5.46, "resistivity_times_mean_free_path_along_best_axis_1e-16_ohm_m2": 11.4, "resistivity_times_mean_free_path_along_worst_axis_1e-16_ohm_m2": 50.6}, "structure": {"cell": {"a": 4.14, "c": 11.716}, "sites": [["Sc", "2b", 0, 0, 0.25], ["Cu", "2a", 0, 0, 0], ["Cu", "4f", "1/3", "2/3", 0.1387], ["Al", "4f", "1/3", "2/3", 0.5776]], "relaxed_in": "r²SCAN", "starting_structure": "a calculated one from the Alexandria database"}, "ground_state": {"method": "r²SCAN", "program": "dft", "energy_above_hull_meV_per_atom": 36, "magnetic_order": "none"}, "notes_on_the_results": {"notes": ["The plasma frequency is 5.46 eV in the ab plane and 2.75 along c, with a root mean square of 4.73. On their own k-mesh, these sums have 0.26 states per eV and atom at the Fermi level.", "The resistivity times λ is 11.4 × 10⁻¹⁶ Ω m² in the ab plane and 50.6 along c, with a harmonic mean of 15.4."]}, "run_times": {"this_property": ["r²SCAN single point with band energies, 3 runs (12 atoms, 400 k-points): from 22 s (bands at 48 k-points) to 70 s (bands at 320 k-points) on 4 vCPUs, summing to 2.1 min.", "BoltzTraP2, band interpolation and Boltzmann transport, 2 runs (12 atoms, 8 bands): 8 s (120 irreducible k-points) and 10 s (48 irreducible k-points) on 4 vCPUs (AMD EPYC).", "Together these used 9.8 vCPU-minutes."]}}